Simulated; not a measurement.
{"formula": "NaH2PO4·2H2O", "space_group": "P2_12_12_1", "property": "dielectric response", "method": {"name": "r²SCAN perturbation theory, at 0 K", "program": "dft"}, "notes": ["Any group that turns in the real crystal, and would add to the static permittivity, is held here in one orientation.", "The indices and the reflectance, at normal incidence, hold well below the gap and above the vibrations, and the polarisability is by Clausius and Mossotti's relation. A single permittivity is a mean over directions, and the single index and the reflectance follow from the mean electronic permittivity. The principal indices are listed lowest first, and the birefringence is their spread.", "Tensors have x along a and y in the plane of a and b, and a Born tensor is that of the atom at its site's listed position, with a row for each direction of the field. An element's sites are numbered in the structure's order.", "The listed frequencies are harmonic, at Γ and transverse, with each degenerate set given once. Stability away from Γ wasn't calculated.", "The static permittivity is for a cell that keeps its shape, so it leaves out any part from a piezoelectric strain.", "The remaining notes are on the crystal's structure and ground state.", "The gap in r²SCAN is typically 20 to 30% too narrow, by our tests."], "caution": "Some of these results are doubtful; see the notes after them.", "structure": {"cell": {"a": 6.548, "b": 7.183, "c": 11.259}, "sites": [["Na", "4a", 0.2175, 0.1091, 0.4216], ["H", "4a", 0.0143, 0.4347, 0.3766], ["H", "4a", 0.0159, 0.0959, 0.6518], ["H", "4a", 0.0936, 0.4713, 0.5039], ["H", "4a", 0.1244, 0.6495, 0.2556], ["H", "4a", 0.1427, 0.4709, 0.1802], ["H", "4a", 0.2252, 0.2654, 0.9669], ["P", "4a", 0.0419, 0.7839, 0.6517], ["O", "4a", 0.0236, 0.3785, 0.4554], ["O", "4a", 0.0452, 0.5453, 0.2264], ["O", "4a", 0.0528, 0.7741, 0.7847], ["O", "4a", 0.0687, 0.9872, 0.6022], ["O", "4a", 0.1823, 0.2204, 0.8846], ["O", "4a", 0.1977, 0.6653, 0.5861]], "relaxed_in": "r²SCAN", "starting_structure": "a measured one from the Crystallography Open Database"}, "values": {"static_permittivity": 5.08, "electronic_permittivity": 2.16, "ionic_permittivity": 2.92, "refractive_index": 1.47, "principal_refractive_indices": [1.448, 1.472, 1.493], "birefringence": 0.045, "reflectance_below_the_gap": 0.036, "electronic_polarisability_Å3_per_formula_unit": 8.83, "static_permittivity_tensor": [[4.59, 0, 0], [0, 5.04, 0], [0, 0, 5.6]], "electronic_permittivity_tensor": [[2.1, 0, 0], [0, 2.17, 0], [0, 0, 2.23]], "born_charges_e": [{"site": "Na", "mean": 1.09, "tensor": [[1.07, -0.02, -0.03], [0, 1.09, -0.09], [-0.06, -0.07, 1.12]]}, {"site": "H1", "mean": 0.52, "tensor": [[0.39, 0.01, -0.07], [-0.03, 0.34, -0.13], [-0.02, -0.14, 0.83]]}, {"site": "H2", "mean": 0.89, "tensor": [[0.4, -0.26, -0.15], [-0.41, 1.5, 0.72], [-0.23, 0.72, 0.77]]}, {"site": "H3", "mean": 0.54, "tensor": [[0.38, 0.09, 0.08], [0.16, 0.64, 0.3], [0.13, 0.3, 0.59]]}, {"site": "H4", "mean": 0.43, "tensor": [[0.41, 0.05, 0.14], [0.04, 0.43, 0.06], [0.12, 0.06, 0.46]]}, {"site": "H5", "mean": 0.57, "tensor": [[0.55, -0.3, -0.26], [-0.29, 0.6, 0.3], [-0.23, 0.28, 0.56]]}, {"site": "H6", "mean": 0.84, "tensor": [[0.62, 0.28, 0.84], [0.11, 0.36, 0.16], [0.55, 0.36, 1.53]]}, {"site": "P", "mean": 3.14, "tensor": [[3.26, -0.19, -0.12], [-0.24, 3.08, -0.27], [0.05, 0.47, 3.08]]}, {"site": "O1", "mean": -0.99, "tensor": [[-0.86, 0, 0.02], [0, -0.92, -0.1], [-0.05, -0.11, -1.19]]}, {"site": "O2", "mean": -0.96, "tensor": [[-0.82, 0.13, 0.05], [0.16, -0.93, -0.08], [0.06, -0.07, -1.14]]}, {"site": "O3", "mean": -1.5, "tensor": [[-1.01, -0.05, 0.04], [-0.1, -1.47, 0.45], [0.03, 0.22, -2.03]]}, {"site": "O4", "mean": -1.45, "tensor": [[-0.89, 0.07, 0.15], [0.16, -2.34, 0.01], [0.14, -0.3, -1.12]]}, {"site": "O5", "mean": -1.46, "tensor": [[-1.86, 0.04, -0.65], [0.03, -0.92, 0.02], [-0.57, 0, -1.59]]}, {"site": "O6", "mean": -1.66, "tensor": [[-1.65, 0.32, 0.52], [0.37, -1.46, -0.16], [0.39, -0.19, -1.87]]}], "infrared_active_frequencies_cm-1": [87, 89, 93, 95, 96, 96, 103, 112, 119, 121, 123, 124, 128, 132, 133, 147, 156, 156, 163, 164, 171, 172, 180, 183, 195, 197, 200, 209, 211, 217, 222, 223, 232, 234, 236, 249, 250, 258, 265, 276, 281, 282, 373, 384, 388, 412, 443, 454, 467, 479, 490, 499, 504, 515, 520, 533, 533, 539, 541, 543, 561, 565, 575, 631, 640, 691, 697, 712, 719, 761, 764, 764, 827, 836, 842, 875, 887, 894, 924, 925, 933, 959, 964, 965, 978, 995, 996, 1036, 1055, 1082, 1153, 1157, 1205, 1264, 1281, 1290, 1320, 1351, 1358, 1646, 1652, 1675, 1689, 1689, 1692, 2631, 2639, 2643, 2757, 2778, 2789, 3405, 3412, 3418, 3498, 3501, 3514, 3533, 3541, 3552, 3712, 3716, 3720], "permittivity_that_each_adds": [0.0, 0.01, 0.05, 0.0, 0.01, 0.01, 0.04, 0.01, 0.03, 0.06, 0.04, 0.02, 0.01, 0.02, 0.08, 0.04, 0.05, 0.02, 0.07, 0.01, 0.04, 0.05, 0.3, 0.0, 0.08, 0.14, 0.1, 0.07, 0.05, 0.06, 0.05, 0.03, 0.02, 0.0, 0.0, 0.02, 0.01, 0.01, 0.11, 0.04, 0.06, 0.0, 0.0, 0.0, 0.07, 0.0, 0.01, 0.01, 0.04, 0.0, 0.07, 0.07, 0.01, 0.04, 0.0, 0.0, 0.03, 0.0, 0.03, 0.0, 0.0, 0.02, 0.0, 0.03, 0.06, 0.01, 0.02, 0.02, 0.0, 0.0, 0.02, 0.0, 0.03, 0.0, 0.0, 0.01, 0.0, 0.0, 0.0, 0.0, 0.0, 0.06, 0.01, 0.02, 0.0, 0.0, 0.02, 0.03, 0.04, 0.0, 0.07, 0.0, 0.0, 0.01, 0.01, 0.0, 0.01, 0.0, 0.0, 0.0, 0.0, 0.0, 0.0, 0.0, 0.0, 0.02, 0.05, 0.06, 0.0, 0.0, 0.0, 0.01, 0.0, 0.01, 0.0, 0.01, 0.0, 0.0, 0.01, 0.0, 0.0, 0.0, 0.0], "other_optical_frequencies_cm-1": [62, 76, 91, 94, 104, 135, 149, 174, 176, 200, 207, 233, 251, 256, 272, 373, 396, 459, 480, 498, 524, 551, 691, 692, 765, 842, 901, 929, 958, 976, 1018, 1152, 1265, 1314, 1667, 1695, 2628, 2640, 3404, 3499, 3540, 3711], "highest_polar_longitudinal_frequency_cm-1": 3721}, "measured": ["Measured: refractive index 1.4629 (orthorhombic, single listed value).", "Measured: refractive index 1.4629 (at 589 nm)."], "ground_state": {"method": "r²SCAN", "program": "dft", "energy_above_hull_meV_per_atom": 0, "magnetic_order": "none"}, "notes_on_the_results": {"notes": ["Of the 2.92 that the ions add to the mean permittivity, 0.30 comes from the vibration at 180 cm⁻¹ (kinetic energy 57% O, 27% Na and 13% P). The polar vibrations' mean frequency, weighted by what each adds and taken over inverse squares, is 214 cm⁻¹. That leaves out those under 103 cm⁻¹, which together add only 0.08.", "The lowest optical vibration's kinetic energy is 72% O and 20% P, and the highest one's 94% H.", "A proton lies in a short hydrogen bond, which harmonic vibrations describe poorly."], "on_the_method": {"known_error": "In our tests against measurements, in r²SCAN, electronic permittivities of main-group and closed-shell compounds were typically 4% too high (65 crystals), and static ones under 20 were 4% off (85, mostly measured at room temperature), but no tested crystal was molecular or hydrogen-bonded."}}, "run_times": {"this_property": ["r²SCAN DFPT Γ-point phonons, permittivity and Born charges with their ground state (56 atoms, 18 k-points, further k-points of its own for the field's response): 3.0 min on 16 vCPUs (Intel Xeon)."]}}